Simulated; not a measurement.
{"material": "ZrO2 with Sc on 12.5% of the cation sites and compensating vacancies on 3.12% of the O sites, as a (001) film at -2% biaxial strain", "series": ["ZrO2 with 2n Sc on cation sites and n anion vacancies, in a cell of 32 formula units, as a (001) film at -2% strain: the number n changes", "Fluorite oxides with 4 Sc on cation sites and 2 anion vacancies, in a cell of 32 formula units, as a (001) film at -2% strain: the host changes", "ZrO2 with 4 X on cation sites and 2 anion vacancies, in a cell of 32 formula units, as a (001) film at -2% strain: the element X changes", "ZrO2 with 4 Sc on cation sites and 2 anion vacancies, in a cell of 32 formula units, as a (001) film: the strain changes"], "method": "Plane-wave PAW DFT in our DFT code, with static nuclei, in a neutral periodic cell of 32 formula units, Zr28Sc4O62. Structures were searched with the learned potential PET-MAD, which also proposed the steps, and relaxed on r²SCAN+rVV10's forces at the k-point (¼, ¼, ¼). Values in r²SCAN, PBEsol and LDA are each relaxed again in that functional, on its own lattice, and HSE06's are single points on the r²SCAN+rVV10 structures. Energies, gaps and charges are taken on four k-points that include Γ, after a search for lower electronic states, which also tries spin in the main method, and in the others if the gap is narrow. A gap is between the last filled and the first empty level there, a defect's included. The smooth cutoff is centred at 570 eV, or 510 eV in HSE06. The film is a bulk cell with no surfaces, whose plane is held at this strain from the same composition's stress-free polar phase (positive is tensile). It can stretch and shear out of that plane. The polar phase's long axis is a, its polar and spacer layers alternate along b, and its polar axis is c. Space groups are those of the pure oxides. Each phase was tested for a plateau by relaxing its atoms further, towards 0.001 eV/Å, and then its cell if they moved, and any fall of over 0.5 meV per formula unit was kept. The cations are in one fixed quasi-random arrangement. Coordinations are Hoppe's effective ones, with their weighted bond lengths. PET-MAD tried each compensating vacancy or guest anion on each site in turn, separately in each stress-free phase. With several such vacancies that reaches only a few of their arrangements, so a phase's lowest one may lie several to tens of meV per formula unit under the one that is given. The search for the tetragonal phase leans against forms in which Hf and Zr lose their eighth bond, and of two searches for a sevenfold phase, one that keeps it whole is preferred to one that half collapses. Each rival phase is clamped to the same plane, in the lowest of the orientations that fit it best. The polar phase has the film's named orientation, and is listed again in its own lowest one, which is the fair match for its rivals. Lattices are in the first one's axes. The orientations that are tried follow the pure phase's shape and symmetry, so with dopants or vacancies an untried one can lie lower. The other methods keep the main one's orientations, which needn't be their lowest, as the functionals differ in how far they favour a denser one. A phase that wasn't found may last in an orientation that fits less well. Two cells' levels are lined up by the mean electrostatic potential at their O atoms. There is no vibrational, surface or interface energy.", "known_errors": ["The checks against measurements give mean differences, for r²SCAN+rVV10 unless another method is named. Our marks were set beforehand. A value's is in brackets, and changes between compositions or stresses have to be within 50% of their size, with 80% going the right way.", "The polar phase's lattice constants, against measured ones of HfO2 with Ce, Y or Zr and of ZrO2: 0.6% off on 16 values (mark 1%). This met our marks.", "The HSE06 gap, against a film of Hf0.5Zr0.5O2: 6% too high on 1 value (mark 10%). This met our marks.", "The tetragonal phase's energy over the monoclinic's at 0 K, against the heats of that change in hot HfO2 and ZrO2: 28% too high on 2 values (mark 30%); the change is 98% off. This missed our marks.", "Whether the dopants with which one lab found a high remanent polarisation (Y, La, Sr, Ba, Nd, Sm and Er) favour polar over monoclinic HfO2, at 6.25%, more than those with a low one (Al, Ga, In, Mg, Co and Ni): 42 of 42 pairs go the right way. This met our marks. The order within either group wasn't tested.", "Which way HfO2's phases move with more Y, Sr, Ba, Mg or Ce, against experiment: 5 of 6 go the right way. This met our marks. The wrong one is Mg's.", "Other dopants weren't checked, nor the effects of vacancies or strain.", "VASP's r²SCAN+rVV10 differs by 6% on 23 energies (of 36 meV per formula unit on average).", "In undoped crystals, on 33 energies (of 47 meV per formula unit on average), the differences from the RPA are 6% for r²SCAN+rVV10, 33% for r²SCAN, 13% for PBEsol, 35% for LDA and 50% for HSE06.", "A doped cell's stress-free phases are searched twice, the second time harder. So a lower form may remain.", "Another quasi-random arrangement of the dopants changed 84 energies between phases by 24% on average, and 28 meV per formula unit at most."], "doubts": ["Some of these results are doubtful; see the notes after them."], "energy_over_the_polar_phase_meV_per_formula_unit": {"monoclinic (P2₁/c)": {"r²SCAN+rVV10": -8.0, "r²SCAN": -24.4, "PBEsol": -21.9, "HSE06": -32.4, "methods_agree_on_the_sign": "yes among these, but the polar phase isn't kept in LDA"}, "antipolar orthorhombic (Pbca)": {"r²SCAN+rVV10": -33.8, "r²SCAN": -30.0, "PBEsol": -29.5, "HSE06": -26.2, "methods_agree_on_the_sign": "yes among these, but the polar phase isn't kept in LDA"}, "tetragonal (P4₂/nmc)": {"r²SCAN+rVV10": -28.4, "r²SCAN": -20.0, "PBEsol": -25.7, "HSE06": -19.6, "methods_agree_on_the_sign": "yes among these, but the polar phase isn't kept in LDA"}, "best-oriented polar": {"r²SCAN+rVV10": -24.3, "r²SCAN": -23.5, "PBEsol": -22.7, "HSE06": -23.0, "methods_agree_on_the_sign": "yes among these, but the polar phase isn't kept in LDA"}}, "lowest_of_these": {"r²SCAN+rVV10": "antipolar", "r²SCAN": "antipolar", "PBEsol": "antipolar", "HSE06": "monoclinic"}, "changes": {"from": "ZrO2 with Sc on 12.5% of the cation sites and compensating vacancies on 3.12% of the O sites, as a (001) film at 0% biaxial strain", "the monoclinic (P2₁/c) phase's energy over that of the polar phase in the film's named orientation, in meV per formula unit": {"r²SCAN+rVV10": 13.7, "r²SCAN": 11.2, "PBEsol": 15.1, "HSE06": 14.1, "methods_agree_on_the_sign": "yes among these, but the polar phase isn't kept in LDA"}, "the antipolar orthorhombic (Pbca) phase's energy over that of the polar phase in the film's named orientation, in meV per formula unit": {"r²SCAN+rVV10": -30.8, "r²SCAN": -30.5, "PBEsol": -28.8, "HSE06": -29.6, "methods_agree_on_the_sign": "yes among these, but the polar phase isn't kept in LDA"}, "the tetragonal (P4₂/nmc) phase's energy over that of the polar phase in the film's named orientation, in meV per formula unit": {"r²SCAN+rVV10": -21.5, "r²SCAN": -18.0, "PBEsol": -20.3, "HSE06": -19.3, "methods_agree_on_the_sign": "yes among these, but the polar phase isn't kept in LDA"}, "the best-oriented polar phase's energy over that of the polar phase in the film's named orientation, in meV per formula unit": {"r²SCAN+rVV10": -24.3, "r²SCAN": -23.5, "PBEsol": -22.7, "HSE06": -23.0, "methods_agree_on_the_sign": "yes among these, but the polar phase isn't kept in LDA"}, "the polar phase's gap, in eV": {"r²SCAN+rVV10": 0.08, "r²SCAN": 0.05, "PBEsol": 0.04, "HSE06": 0.09, "methods_agree_on_the_sign": "yes among these, but the polar phase isn't kept in LDA"}, "the polar phase's last filled and first empty levels, in eV": {"HSE06": [0.08, 0.16]}}, "phases": {"polar orthorhombic (Pca2₁)": {"search": "PET-MAD relaxed 17 starts, of which 15 kept this phase, and r²SCAN+rVV10 refined 3.", "r²SCAN+rVV10": {"a_b_c_A": [5.127, 4.963, 5.162], "angles_deg": [89.9, 89.6, 90.0], "volume_per_cation_site_A3": 32.84, "by_element": {"Sc": {"coordination": 6.3, "bond_A": 2.122, "bader_charge_e": 2.12}, "Zr": {"coordination": 6.6, "bond_A": 2.127, "bader_charge_e": 2.68}, "O": {"coordination": 3.5, "bond_A": 2.128, "bader_charge_e": -1.35}}, "mean_anion_shifts_from_fluorite_A": {"tetragonal_along_a": 0.273, "polar_along_c": 0.198, "antipolar_along_c": 0.188}, "mean_stress_in_the_plane_GPa": -9.1, "rms_shift_from_the_pure_phase_A": 0.23}, "r²SCAN": {"a_b_c_A": [5.146, 4.972, 5.173], "angles_deg": [89.9, 89.6, 90.0]}, "PBEsol": {"a_b_c_A": [5.114, 4.952, 5.151], "angles_deg": [89.9, 89.6, 90.0]}, "gap_eV": {"r²SCAN+rVV10": 4.13, "r²SCAN": 4.13, "PBEsol": 3.64, "HSE06": 5.27}, "lowest_sites_found": [{"what": "anion vacancy", "bonded_sites": ["Sc", "Zr", "Zr"], "nearest_dopant_A": 2.0, "nearest_vacancy_A": 5.7}, {"what": "anion vacancy", "bonded_sites": ["Sc", "Zr", "Zr"], "nearest_dopant_A": 2.2, "nearest_vacancy_A": 5.7}]}, "monoclinic (P2₁/c)": {"search": "PET-MAD relaxed 20 starts, of which 20 kept this phase, and r²SCAN+rVV10 refined 4.", "r²SCAN+rVV10": {"a_b_c_A": [5.127, 4.963, 5.381], "angles_deg": [97.9, 90.0, 90.0], "volume_per_cation_site_A3": 33.9, "by_element": {"Sc": {"coordination": 6.1, "bond_A": 2.102, "bader_charge_e": 2.1}, "Zr": {"coordination": 6.5, "bond_A": 2.114, "bader_charge_e": 2.67}, "O": {"coordination": 3.4, "bond_A": 2.113, "bader_charge_e": -1.34}}, "mean_stress_in_the_plane_GPa": -10.0}, "r²SCAN": {"a_b_c_A": [5.146, 4.972, 5.407], "angles_deg": [98.0, 90.0, 90.0]}, "PBEsol": {"a_b_c_A": [5.114, 4.952, 5.381], "angles_deg": [98.3, 90.0, 90.0]}, "LDA": {"a_b_c_A": [5.045, 4.924, 5.351], "angles_deg": [98.4, 90.0, 90.0]}, "gap_eV": {"r²SCAN+rVV10": 3.96, "r²SCAN": 3.99, "PBEsol": 3.54, "LDA": 3.48, "HSE06": 5.09}, "last_filled_and_first_empty_levels'_shifts_from_the_polar_phase_eV": {"HSE06": [-0.18, -0.36]}, "lowest_sites_found": [{"what": "anion vacancy", "bonded_sites": ["Sc", "Zr", "Zr"], "nearest_dopant_A": 2.0, "nearest_vacancy_A": 3.9}, {"what": "anion vacancy", "bonded_sites": ["Sc", "Zr", "Zr"], "nearest_dopant_A": 2.0, "nearest_vacancy_A": 3.9}]}, "antipolar orthorhombic (Pbca)": {"search": "PET-MAD relaxed 18 starts, of which 18 kept this phase, and r²SCAN+rVV10 refined 1.", "r²SCAN+rVV10": {"a_b_c_A": [5.127, 4.963, 5.247], "angles_deg": [90.5, 89.2, 90.0], "volume_per_cation_site_A3": 33.37, "by_element": {"Sc": {"coordination": 6.4, "bond_A": 2.136, "bader_charge_e": 2.12}, "Zr": {"coordination": 6.6, "bond_A": 2.136, "bader_charge_e": 2.68}, "O": {"coordination": 3.4, "bond_A": 2.136, "bader_charge_e": -1.35}}, "mean_stress_in_the_plane_GPa": -2.2}, "r²SCAN": {"a_b_c_A": [5.146, 4.972, 5.258], "angles_deg": [90.5, 89.3, 90.0]}, "PBEsol": {"a_b_c_A": [5.114, 4.952, 5.235], "angles_deg": [90.5, 89.2, 90.0]}, "LDA": {"a_b_c_A": [5.045, 4.924, 5.199], "angles_deg": [90.4, 89.1, 90.0]}, "gap_eV": {"r²SCAN+rVV10": 4.12, "r²SCAN": 4.15, "PBEsol": 3.65, "LDA": 3.65, "HSE06": 5.24}, "last_filled_and_first_empty_levels'_shifts_from_the_polar_phase_eV": {"HSE06": [-0.21, -0.23]}, "lowest_sites_found": [{"what": "anion vacancy", "bonded_sites": ["Sc", "Zr", "Zr"], "nearest_dopant_A": 2.0, "nearest_vacancy_A": 4.7}, {"what": "anion vacancy", "bonded_sites": ["Sc", "Zr", "Zr"], "nearest_dopant_A": 2.1, "nearest_vacancy_A": 4.7}]}, "tetragonal (P4₂/nmc)": {"search": "PET-MAD relaxed 18 starts, of which 18 kept this phase, and r²SCAN+rVV10 refined 2.", "r²SCAN+rVV10": {"a_b_c_A": [5.127, 4.963, 5.17], "angles_deg": [89.6, 89.8, 90.0], "volume_per_cation_site_A3": 32.89, "by_element": {"Sc": {"coordination": 6.3, "bond_A": 2.144, "bader_charge_e": 2.12}, "Zr": {"coordination": 6.8, "bond_A": 2.152, "bader_charge_e": 2.69}, "O": {"coordination": 3.5, "bond_A": 2.151, "bader_charge_e": -1.35}}, "mean_stress_in_the_plane_GPa": -3.4, "rms_shift_from_the_pure_phase_A": 0.14, "share_of_Hf_and_Zr_with_eight_bonds_of_those_that_vacancies_allow": 1}, "r²SCAN": {"a_b_c_A": [5.146, 4.972, 5.198], "angles_deg": [89.1, 89.6, 90.0]}, "PBEsol": {"a_b_c_A": [5.114, 4.952, 5.152], "angles_deg": [89.5, 89.7, 90.0]}, "LDA": {"a_b_c_A": [5.045, 4.924, 5.088], "angles_deg": [89.8, 89.9, 90.0]}, "gap_eV": {"r²SCAN+rVV10": 4.43, "r²SCAN": 4.49, "PBEsol": 3.87, "LDA": 3.81, "HSE06": 5.56}, "last_filled_and_first_empty_levels'_shifts_from_the_polar_phase_eV": {"HSE06": [-0.14, 0.16]}, "lowest_sites_found": [{"what": "anion vacancy", "bonded_sites": ["Sc", "Zr", "Zr", "Zr"], "nearest_dopant_A": 2.1, "nearest_vacancy_A": 5.6}, {"what": "anion vacancy", "bonded_sites": ["Sc", "Sc", "Zr", "Zr"], "nearest_dopant_A": 2.0, "nearest_vacancy_A": 5.6}]}, "best-oriented polar": {"search": "PET-MAD relaxed 18 starts, of which 18 kept this phase, and r²SCAN+rVV10 refined 1.", "r²SCAN+rVV10": {"a_b_c_A": [5.127, 4.963, 5.271], "angles_deg": [90.0, 89.7, 90.0], "volume_per_cation_site_A3": 33.53, "by_element": {"Sc": {"coordination": 6.2, "bond_A": 2.127, "bader_charge_e": 2.12}, "Zr": {"coordination": 6.6, "bond_A": 2.134, "bader_charge_e": 2.68}, "O": {"coordination": 3.4, "bond_A": 2.134, "bader_charge_e": -1.35}}, "mean_stress_in_the_plane_GPa": -2.9}, "r²SCAN": {"a_b_c_A": [5.146, 4.972, 5.285], "angles_deg": [90.1, 89.7, 90.0]}, "PBEsol": {"a_b_c_A": [5.114, 4.952, 5.258], "angles_deg": [90.0, 89.7, 90.0]}, "LDA": {"a_b_c_A": [5.045, 4.924, 5.208], "angles_deg": [89.9, 89.6, 90.0]}, "gap_eV": {"r²SCAN+rVV10": 4.05, "r²SCAN": 4.09, "PBEsol": 3.61, "LDA": 3.64, "HSE06": 5.18}, "last_filled_and_first_empty_levels'_shifts_from_the_polar_phase_eV": {"HSE06": [-0.12, -0.2]}}, "non-polar orthorhombic (Pbcn)": {"not_found": "It wasn't found without stress, so it wasn't tried as a film."}}, "r²SCAN+rVV10_structure_of_the_polar_phase": {"cell_A": [[10.254, 0.0, 0.0], [0.0, 9.926, 0.0], [0.071, 0.022, 10.324]], "fractional_positions": {"Sc": "0.0199 0.0024 0.9969; 0.2336 0.5116 0.2692; 0.5126 0.5129 0.4948; 0.4860 0.7315 0.7317", "Zr": "0.0169 0.0094 0.4932; 0.9932 0.2388 0.2427; 0.9841 0.2374 0.7443; 0.0117 0.4996 0.9996; 0.0107 0.5045 0.5026; 0.9855 0.7374 0.2461; 0.9847 0.7455 0.7494; 0.2502 0.0082 0.2493; 0.2363 0.0076 0.7442; 0.2501 0.2405 0.9942; 0.2671 0.2462 0.5007; 0.2364 0.5144 0.7490; 0.2372 0.7407 0.0152; 0.2632 0.7419 0.4986; 0.5141 0.0248 0.0265; 0.5119 0.9987 0.5087; 0.5113 0.2529 0.2754; 0.4875 0.2459 0.7539; 0.5091 0.5183 0.9905; 0.4852 0.7391 0.2452; 0.7465 0.0022 0.2549; 0.7298 0.0042 0.7543; 0.7684 0.2415 0.9960; 0.7656 0.2407 0.5004; 0.7306 0.5108 0.2412; 0.7311 0.5102 0.7440; 0.7645 0.7420 0.9905; 0.7648 0.7381 0.4970", "O": "0.1426 0.1184 0.1208; 0.1248 0.1440 0.3684; 0.1326 0.1443 0.6196; 0.1184 0.1436 0.8709; 0.1250 0.3686 0.1549; 0.1711 0.4053 0.4288; 0.0699 0.4090 0.6767; 0.1804 0.4101 0.9170; 0.1247 0.6215 0.1329; 0.1133 0.6418 0.3787; 0.1330 0.6473 0.6288; 0.1055 0.6398 0.8815; 0.1025 0.8738 0.1518; 0.1771 0.9043 0.4075; 0.0727 0.9053 0.6603; 0.1802 0.8924 0.8995; 0.3869 0.1636 0.1384; 0.3737 0.1122 0.3815; 0.3867 0.1135 0.6305; 0.3667 0.0916 0.8882; 0.4071 0.3658 0.3974; 0.3187 0.3441 0.6753; 0.4187 0.3519 0.9229; 0.3735 0.6076 0.1260; 0.3653 0.6201 0.3725; 0.3792 0.6020 0.6198; 0.3622 0.6428 0.8772; 0.3571 0.8815 0.1119; 0.4201 0.8570 0.3994; 0.3304 0.8533 0.6554; 0.6454 0.1456 0.1350; 0.6217 0.1342 0.3881; 0.6359 0.1430 0.6341; 0.6131 0.1484 0.8869; 0.5628 0.4102 0.1604; 0.6638 0.3874 0.3963; 0.5708 0.4022 0.6639; 0.6764 0.4073 0.9182; 0.6286 0.6493 0.1171; 0.6176 0.6449 0.3657; 0.6319 0.6399 0.6150; 0.6139 0.6464 0.8654; 0.5756 0.9163 0.1912; 0.6808 0.9049 0.4318; 0.5689 0.9047 0.6776; 0.6472 0.9018 0.9318; 0.8929 0.1046 0.1253; 0.8718 0.1086 0.3750; 0.8827 0.1026 0.6224; 0.8625 0.1060 0.8728; 0.8395 0.3547 0.1617; 0.9274 0.3432 0.4157; 0.8235 0.3468 0.6650; 0.9324 0.3381 0.9178; 0.8800 0.6077 0.1209; 0.8633 0.6001 0.3725; 0.8832 0.6094 0.6252; 0.8636 0.6014 0.8735; 0.8262 0.8436 0.1663; 0.9277 0.8460 0.4127; 0.8174 0.8416 0.6742; 0.9185 0.8490 0.9154"}}, "notes_on_the_results": {"doubts": ["The cell that is listed as the polar phase is strongly distorted, and lies 31% of the way to the tetragonal phase. The other energies count from it.", "In LDA, the polar phase relaxed to a structure nearer to the tetragonal phase. It ended 0.16 Å rms from the pure tetragonal phase, with 0 atoms over 0.7 Å from its sites, and 12% of the way to the polar phase."]}, "run_times": ["one phase's search with PET-MAD, and its r²SCAN+rVV10 relaxations in our DFT code, 4 runs (94 atoms): 1,058 to 1,535 s each on 4 vCPUs (AMD EPYC).", "one phase's search with PET-MAD, and its r²SCAN+rVV10 relaxations in our DFT code, 6 runs (94 atoms): 1,064 to 2,998 s each on 8 vCPUs (AMD EPYC).", "tighter r²SCAN+rVV10 relaxations of the phases in our DFT code, 6 runs (94 atoms): 55 to 320 s each on 8 vCPUs (AMD EPYC 9755, Intel Xeon).", "one phase's r²SCAN+rVV10 relaxations in our DFT code as a clamped film, with starts and steps from PET-MAD, 5 runs (94 atoms): 190 to 608 s each on 8 vCPUs (AMD EPYC, AMD EPYC 9755, Intel Xeon).", "r²SCAN+rVV10 single points in our DFT code, with a search for lower electronic states and Bader charges (94 atoms): 1,118 s on 8 vCPUs (AMD EPYC 9755).", "the phases, bands and saddle relaxed again in r²SCAN, in our DFT code, with steps from PET-MAD (94 atoms): 808 s on 8 vCPUs (AMD EPYC 9755).", "tighter r²SCAN relaxations of the phases in our DFT code (94 atoms): 301 s on 8 vCPUs (AMD EPYC 9755).", "r²SCAN single points in our DFT code, with a search for lower electronic states (94 atoms): 576 s on 8 vCPUs (AMD EPYC 9755).", "the phases, bands and saddle relaxed again in PBEsol, in our DFT code, with steps from PET-MAD (94 atoms): 512 s on 8 vCPUs (AMD EPYC 9755).", "tighter PBEsol relaxations of the phases in our DFT code (94 atoms): 218 s on 8 vCPUs (AMD EPYC 9755).", "PBEsol single points in our DFT code, with a search for lower electronic states (94 atoms): 171 s on 8 vCPUs (AMD EPYC 9755).", "the phases, bands and saddle relaxed again in LDA, in our DFT code, with steps from PET-MAD (94 atoms): 377 s on 8 vCPUs (AMD EPYC 9755).", "tighter LDA relaxations of the phases in our DFT code (94 atoms): 149 s on 8 vCPUs (AMD EPYC 9755).", "LDA single points in our DFT code, with a search for lower electronic states (94 atoms): 67 s on 8 vCPUs (AMD EPYC 9755).", "HSE06 single points in our DFT code, with a search for lower electronic states (94 atoms): 46 s on one H100."]}